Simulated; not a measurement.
{"formula": "BaAgCd2F8", "space_group": "P-1", "property": "band gap", "method": {"name": "HSE06, without phonons or spin–orbit coupling", "program": "dft", "known_error": "We have no test on such magnets, and in our tests on 44 magnetic insulators of 3d metals HSE06 missed the measured gap by 0.7 eV on average."}, "notes": ["Whether the gap is direct is judged in the zone of the magnetic cell, which is twice as large as the crystal's primitive cell and folds its bands.", "The remaining notes are on the crystal's structure and ground state.", "r²SCAN can choose the wrong magnetic order, or give one to a crystal that really has none."], "values": {"band_gap_eV": 3.03, "gap_type": "indirect", "least_direct_gap_eV": 3.1, "sizes_of_the_largest_moments_within_atomic_spheres_μB": {"Ag": 0.61}}, "structure": {"cell": {"a": 4.231, "b": 5.597, "c": 7.819, "alpha": 90.08, "beta": 86.12, "gamma": 88.81}, "sites": [["Ag", "1a", 0, 0, 0], ["Ba", "1b", 0, 0, 0.5], ["Cd", "2i", 0.4532, 0.5062, 0.756], ["F", "2i", 0.0566, 0.3543, 0.2609], ["F", "2i", 0.1935, 0.1609, 0.7835], ["F", "2i", 0.3616, 0.7274, 1.0002], ["F", "2i", 0.4879, 0.7267, 0.5015]], "relaxed_in": "r²SCAN", "starting_structure": "a calculated one from the Alexandria database"}, "ground_state": {"method": "r²SCAN", "program": "dft", "energy_above_hull_meV_per_atom": 66, "band_gap_eV": 1.31, "magnetic_order": "antiferromagnetic"}, "run_times": {"this_property": ["HSE06 single point with band energies (24 atoms, 20 k-points, bands at 8 k-points, spin-polarised): 2.5 min on 16 vCPUs (Intel Xeon)."]}}